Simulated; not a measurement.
{"formula": "K2IrCuH6", "space_group": "P-3m1", "property": "band gap", "method": {"name": "HSE06, without phonons or spin–orbit coupling, but for the values that name the coupling", "program": "dft", "known_error": "In our tests on nine compounds of Pd, Pt or Ir without moments, none an oxide, fluoride or chloride, HSE06 missed the measured gap by 0.3 eV on average, either way."}, "notes": ["If this gap lies between the filled and the empty d levels of Ir, excitations within that shell can absorb light far below it.", "The change that spin–orbit coupling makes to the gap is from HSE06 made self-consistent with it."], "values": {"band_gap_eV": 3.15, "gap_type": "direct", "valence_top_at": "L", "conduction_bottom_at": "L", "least_direct_gap_eV": 3.15, "band_gap_with_spin_orbit_eV": 3.08, "gap_type_with_spin_orbit": "indirect", "least_direct_gap_with_spin_orbit_eV": 3.17}, "structure": {"cell": {"a": 5.679, "c": 4.946}, "sites": [["K", "2d", "1/3", "2/3", 0.2369], ["Ir", "1a", 0, 0, 0], ["Cu", "1b", 0, 0, 0.5], ["H", "6i", 0.1371, 0.8629, 0.7954]], "relaxed_in": "r²SCAN", "starting_structure": "a calculated one from the Alexandria database"}, "ground_state": {"method": "r²SCAN", "program": "dft", "energy_above_hull_meV_per_atom": 22, "band_gap_eV": 2.03, "band_gap_with_spin_orbit_eV": 1.96, "magnetic_order": "none"}, "run_times": {"this_property": ["HSE06 single point with band energies, 2 runs (10 atoms): 9 s (36 k-points, bands at 1 k-point) and 18 s (80 k-points, bands at 6 k-points) on 16 vCPUs (Intel Xeon).", "HSE06+SOC single point with band energies (10 atoms, 36 k-points, bands at 1 k-point): 21 s on 16 vCPUs (AMD EPYC).", "Together these used 13 vCPU-minutes."]}}